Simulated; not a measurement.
{"formula": "CaPd2Pt", "space_group": "R-3m", "property": "plasma frequency and Fermi velocity", "method": {"name": "r²SCAN", "program": "The DFT code and BoltzTraP2 26.3.1", "known_error": "In our tests on 28 metals, its plasma frequencies missed the measured ones by 13% in the median and were mostly too high, most of all in the magnets Fe and FeSn, at 1.7 and 2.6 times the measured."}, "notes": ["BoltzTraP2 interpolated the bands from 663 irreducible k-points. The sums over the Fermi surface are at 300 K, without spin–orbit coupling. The plasma frequency is Drude's, unscreened. All electrons are taken to have one mean free path λ, which isn't calculated. Correlations that make electrons heavier are left out."], "structure": {"cell": {"a": 5.36, "c": 26.46}, "sites": [["Ca", "3a", 0, 0, 0], ["Ca", "6c", 0, 0, 0.1403], ["Pd", "18h", 0.1656, 0.8344, 0.2491], ["Pt", "3b", 0, 0, 0.5], ["Pt", "6c", 0, 0, 0.3323]], "relaxed_in": "r²SCAN", "starting_structure": "a calculated one from the Open Quantum Materials Database"}, "values": {"plasma_frequency_eV": 3.2, "rms_fermi_velocity_1e5_m_per_s": 3.25, "resistivity_times_mean_free_path_1e-16_ohm_m2": 17.5, "lowest_plasma_frequency_eV": 2.87, "highest_plasma_frequency_eV": 3.35, "resistivity_times_mean_free_path_along_best_axis_1e-16_ohm_m2": 15.8, "resistivity_times_mean_free_path_along_worst_axis_1e-16_ohm_m2": 22.2}, "ground_state": {"method": "r²SCAN", "program": "dft", "energy_above_hull_meV_per_atom": 57, "magnetic_order": "none"}, "notes_on_the_results": {"notes": ["The plasma frequency is 3.35 eV in the ab plane and 2.87 along c, with a root mean square of 3.20. On their own k-mesh, these sums have 0.68 states per eV and atom at the Fermi level.", "The resistivity times λ is 15.8 × 10⁻¹⁶ Ω m² in the ab plane and 22.2 along c, with a harmonic mean of 17.5."]}, "run_times": {"this_property": ["r²SCAN single point with band energies (12 atoms, 242 k-points, bands at 48 k-points): 41 s on 4 vCPUs (Intel Xeon).", "r²SCAN single point with band energies, 6 runs (12 atoms, 242 k-points): from 16 s (bands at 98 k-points) to 67 s (bands at 320 k-points) on 16 vCPUs (Intel Xeon), summing to 4.4 min.", "BoltzTraP2, band interpolation and Boltzmann transport, 4 runs (12 atoms, 8 bands): from 5 s (48 irreducible k-points) to 9 s (663 irreducible k-points) on 4 vCPUs (AMD EPYC), summing to 27 s.", "Together these used 74 vCPU-minutes."]}}